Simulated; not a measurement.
{"step": "NH3* + I* → NH2* + HI*", "face": "NiSi(010)", "about": "Part of a network of reactions for the thermal atomic layer deposition of NiSi on itself. The slab was cut from the crystal at rev-vdW-DF2's lattice (a = 5.156, b = 3.364, c = 5.600 Å), and is 6.7 Å thick, with its lowest 40% of atoms held and Ni and Si outermost. In rev-vdW-DF2 its surface energy is 16% above that of the lowest face that was tried, (111), at chemical potentials midway between those of the film's equilibria with its two neighbouring solids. In rev-vdW-DF2's tests of this slab with Cl, CO and an adatom, a finer k-mesh than the energies' moved an energy of adsorption by up to 0.01 eV (0.9%), a wider cell (where the site was the same) by 0.05 eV (3.9%), and more held layers by 0.03 eV (2.3%), where the percentages are of those energies' mean size. Large adsorbates in the wide cell also shift the top atoms sideways, by up to 0.5 Å, which those tests don't cover. ", "method": "Plane-wave PAW DFT in our DFT code. rev-vdW-DF2 made the structures and vibrations, from starts that learned potentials proposed, and r²SCAN+rVV10, optB88-vdW and RPBE are single points on those structures. optB88-vdW is close kin to rev-vdW-DF2, so their agreement shows little, and RPBE has no dispersion, so it binds large fragments too weakly. A star marks what is adsorbed. Each fragment is alone in its cell on a clean face, where a film that grows is crowded and rough. Energies are electronic, with no zero-point energy unless they say so. The slab is Ni40Si40, with its lowest 32 atoms held, in a cell of 1.16 nm² by 22.5 Å, with a dipole correction. Its k-mesh is 2×2 shifted for structures and 3×3 shifted for energies, which are extrapolated from a Gaussian smearing of 0.2 eV. Each energy had a search for lower electronic states. rev-vdW-DF2's also tested for a magnet, and the other methods have spin only where it found one. Wavenumbers are with the slab held still, so by the reduced mass the stretch of a bond to one of its atoms is too low, by up to about half where that atom is much the lighter. Reactants and products are each at their lowest found, and apart, from runs that aren't among those timed here. Atoms count as bonded within 1.22 times the sum of their covalent radii plus 0.1 Å, and hollows of different stacking aren't told apart.", "search": "The learned potential PET-MAD began 18 scans and 40 guesses with the bonds half made, and refined the lowest, which it also tried at 24 other places. Another learned potential climbed from 32 copies of the lowest tops. DFT tried 3 of the lowest paths, and a lower one may exist. Moves between sites and conformers are taken to be faster than the step. One calculator jumped between all these structures, which is the likely cause of any warning on its trajectory's energy.", "known_errors": ["Against 15 barriers of small molecules on Ru, Rh, Ir and NiAl, derived from measurements (three are those of functionals that match molecular beams, one of them RPBE), the mean absolute error was 0.41 eV (46% of the mean size) in rev-vdW-DF2, 0.50 (55%) in r²SCAN+rVV10, 0.35 (39%) in optB88-vdW and 0.16 (18%) in RPBE. On average rev-vdW-DF2 put the 7 from the gas 0.56 eV (77%) too low, the 5 splittings on the surface 0.29 eV (31%) too low and the 3 recombinations 0.28 eV (22%) too high. In rev-vdW-DF2, 29 differences between them of over 0.2 eV (0.87 on average) were 58% off, and 86% had the right sign. So rev-vdW-DF2 missed our pass mark (0.2 eV and 25%, with differences under 50% off and 85% right in sign). RPBE met it. Trends between faces are barely tested. No measured case had a halogen, a precursor or a large ligand, or was on Mo or a silicide.", "A random 162 steps were searched again on PET-MAD alone, about three times as hard and from another seed. In rev-vdW-DF2 its top was over 0.1 eV lower (about 14% of a typical barrier) in 24, and that much higher in 11. Only 10 of the lower ones were converged saddles that lead to the products, and those were at most 0.5 eV lower.", "As a test of the program alone, VASP made r²SCAN+rVV10 single points on the same structures for 1099 steps of smaller fragments without spin. Its barriers differed from our DFT code's by a mean 0.004 eV (0.6% of their mean size), and by at most 0.03."], "outcome": "The top is a saddle that was converged on DFT's forces, with a negative curvature along its mode. DFT relaxations from its two sides gave the structures before and after it. Those could stop at 0.05 eV/Å, so either may be a shelf and no true minimum.", "top_above_the_reactants_eV": {"rev-vdW-DF2": 1.59, "r²SCAN+rVV10": 1.72, "optB88-vdW": 1.5, "RPBE": 1.47, "range": "0.25 eV, 16% of their mean size (0.22 eV without RPBE)"}, "reaction_energy_eV": {"rev-vdW-DF2": 1.29, "r²SCAN+rVV10": 1.46, "optB88-vdW": 1.23, "RPBE": 1.27, "range": "0.23 eV, 18% of their mean size (0.23 eV without RPBE)", "signs": "agree"}, "rates": {"about": "By transition-state theory, at kT/h over the highest in free energy of the top and the two sides, with no tunnelling, diffusion or count of equivalent paths. Where two fragments meet, a constant is per site, and is to be multiplied by both coverages. The adsorbate's atoms vibrate harmonically on a rigid slab, with imaginary modes and those under 50 cm⁻¹ raised to that, which understates the entropy of what is loosely bound.", "°C": [200, 300, 400], "forward": {"rev-vdW-DF2_zero_point_change_to_the_top_eV": -0.2, "rev-vdW-DF2_prefactor_over_the_top_at_300_°C_per_s": "1.3e+13", "log10_rate_constant_per_s": {"rev-vdW-DF2": [-1.8, 0.8, 2.7], "r²SCAN+rVV10": [-3.2, -0.3, 1.8], "optB88-vdW": [-0.9, 1.6, 3.4], "RPBE": [-0.6, 1.9, 3.7], "range": [2.6, 2.2, 1.9], "range_without_RPBE": [2.3, 1.9, 1.6]}}, "backward": {"rev-vdW-DF2_zero_point_change_to_the_top_eV": -0.04, "rev-vdW-DF2_prefactor_over_the_top_at_300_°C_per_s": "1.3e+13", "log10_rate_constant_per_s": {"rev-vdW-DF2": [10.2, 10.8, 11.2], "r²SCAN+rVV10": [10.6, 11.1, 11.5], "optB88-vdW": [10.5, 11.0, 11.4], "RPBE": [11.3, 11.7, 12.0], "range": [1.1, 0.9, 0.8], "range_without_RPBE": [0.4, 0.3, 0.3]}}}, "in_rev-vdW-DF2": {"apart": {"NH3*": "N to 1 Si", "I*": "I to 1 Ni and 2 Si", "HI*": "I to 1 Ni", "NH2*": "N to 2 Si"}, "along_the_path": {"before": {"eV_against_the_top_on_the_structures_mesh": -1.55, "parting_N1–H3_Å": 1.03, "forming_H3–I5_Å": 3.64, "bonded": "N to 1 Si; I to 2 Ni"}, "top": {"eV_against_the_top_on_the_structures_mesh": 0.0, "parting_N1–H3_Å": 2.4, "forming_H3–I5_Å": 1.65, "bonded": "N to 1 Si; I to 1 Ni"}, "after": {"eV_against_the_top_on_the_structures_mesh": -0.07, "parting_N1–H3_Å": 3.58, "forming_H3–I5_Å": 1.66, "bonded": "N to 1 Si; I to 1 Ni"}}, "at_the_top": {"bonds_to_the_slab_Å": {"N1–Si(s)": [1.76], "I5–Ni(s)": [2.72]}, "own_bonds_Å": {"N1–H2": 1.02, "N1–H4": 1.02, "H3–I5": 1.65}, "bader_charge_e": -0.65, "bader_charges_e": {"N1": -1.46, "H2": 0.36, "H3": -0.01, "H4": 0.37, "I5": 0.1}, "work_function_eV": {"clean": 5.01, "with_it": 4.37}, "d_band_centre_of_the_bonded_atoms_when_clean_eV": -1.77, "largest_move_of_a_slab_atom_Å": 0.25, "wavenumbers_cm-1": "260i 26 52 60 133 162 300 350 537 629 816 1499 2023 3374 3470", "structure_Å": "N1 0.00 0.00 1.77; H2 0.71 0.66 2.09; H3 1.69 -1.19 3.00; H4 -0.78 -0.01 2.43; I5 3.27 -0.76 2.82; Si(s) -0.51 0.20 0.10; Ni(s) 3.23 -0.66 0.10"}}, "run_times": ["a search for a fragment's poses with the learned potential PET-MAD (84 atoms): 133 s on 16 vCPUs (AMD EPYC).", "a search for a step's saddles with the learned potential PET-MAD (85 atoms): 1,864 s on 16 vCPUs (Intel Xeon).", "rev-vdW-DF2 search for a saddle and its ends in our DFT code, with the learned potential PET-MAD choosing the steps, 2 runs (85 atoms): 1,107 to 1,441 s each on 16 vCPUs (Intel Xeon).", "rev-vdW-DF2 relaxation of a slab in our DFT code (80 atoms): 40 s on 16 vCPUs (Intel Xeon).", "rev-vdW-DF2 single point on a slab in our DFT code, with a search for lower electronic states, 3 runs (80 to 85 atoms): 25 to 288 s each on 16 vCPUs (AMD EPYC, Intel Xeon).", "r²SCAN+rVV10 single point on a slab in our DFT code, with a search for lower electronic states, 2 runs (80 to 85 atoms): 180 to 243 s each on 16 vCPUs (AMD EPYC, Intel Xeon).", "optB88-vdW single point on a slab in our DFT code, with a search for lower electronic states, 2 runs (80 to 85 atoms): 48 to 488 s each on 16 vCPUs (Intel Xeon).", "RPBE single point on a slab in our DFT code, with a search for lower electronic states, 2 runs (80 to 85 atoms): 28 to 69 s each on 16 vCPUs (AMD EPYC, Intel Xeon).", "searches for saddles and their ends with a learned potential, and not DFT (85 atoms): 37 s on one shared H100.", "rev-vdW-DF2 force constants of an adsorbate by finite differences in our DFT code (85 atoms): 412 s on 16 vCPUs (AMD EPYC)."]}